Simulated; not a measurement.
{"material": "amorphous Si₄₅H₄₀N₁₅ at 2.065 g/cm³", "nominal_atomic_percent": {"H": 40.0, "N": 15.0, "Si": 45.0}, "how_its_cells_were_made": "Learned potentials (NEPs) cooled 6 melts of about 140 atoms (starting temperature 2700 to 3100 K) at 5.9 to 27 K/ps, at the stated density. Of several coolings of each, the amorphous one of lowest energy was annealed by the learned potential PET-MAD. The amorphous ones were 3 from NEP89 and 3 from the NEP fitted to PBEsol. VASP, in r²SCAN+rVV10 without spin, then relaxed each glass's atoms at 0 K. Springs hindered gas molecules from forming while it was hot. The density is an input. So fast a quench leaves far more dangling bonds than a real film has, and the composition may really crystallise or unmix.", "cell": "Number 4 of 6. One cell's values scatter about the glass's.", "atoms_in_the_cell": {"H": 57, "N": 21, "Si": 64}, "structure": {"method": "A learned potential's quench, last relaxed in r²SCAN+rVV10 by our DFT code.", "cubic_cell_side_angstrom": 12.0, "positions_angstrom": {"H": [[2.46, 9.4, 7.46], [1.41, 6.07, 6.56], [4.92, 1.58, 1.29], [6.51, 4.2, 1.4], [8.19, 10.09, 4.79], [4.69, 11.29, 10.72], [7.23, 6.41, 4.92], [8.44, 11.21, 0.91], [9.8, 8.12, 4.5], [4.44, 3.16, 4.17], [0.55, 7.29, 9.65], [7.91, 10.72, 10.71], [10.41, 11.04, 0.79], [3.04, 4.96, 5.16], [10.42, 6.98, 10.35], [9.86, 0.31, 7.15], [3.67, 5.17, 2.71], [3.33, 3.99, 1.58], [7.08, 0.73, 4.99], [10.09, 6.89, 2.22], [9.47, 11.49, 3.52], [0.96, 5.75, 4.27], [6.56, 0.4, 9.83], [9.98, 0.37, 10.05], [7.62, 0.74, 11.61], [1.55, 5.4, 2.19], [2.39, 11.09, 3.58], [4.51, 4.96, 10.99], [10.66, 8.56, 0.7], [8.73, 4.96, 2.58], [8.1, 10.67, 6.55], [11.76, 4.83, 2.89], [7.66, 4.54, 4.73], [6.63, 8.9, 10.29], [3.03, 11.63, 5.67], [3.59, 9.77, 9.4], [2.9, 11.51, 11.52], [8.02, 7.1, 10.34], [1.75, 10.42, 1.23], [9.42, 8.85, 10.08], [4.62, 1.29, 10.93], [5.61, 3.44, 6.73], [8.99, 9.76, 2.52], [6.72, 1.88, 2.9], [10.87, 3.28, 0.49], [8.27, 1.74, 8.34], [7.89, 2.47, 5.86], [3.0, 1.42, 9.28], [6.17, 11.94, 0.41], [4.32, 9.97, 7.05], [9.09, 9.03, 0.03], [6.11, 5.16, 3.06], [0.86, 7.71, 7.49], [7.52, 5.33, 6.61], [5.93, 11.21, 5.81], [11.22, 6.49, 8.31], [8.42, 11.84, 8.62]], "N": [[6.94, 8.39, 3.23], [4.63, 0.6, 3.86], [4.24, 10.85, 1.78], [2.19, 7.92, 5.18], [9.35, 5.39, 11.98], [1.37, 3.92, 11.97], [11.93, 6.27, 0.3], [2.71, 6.4, 0.16], [3.85, 7.2, 9.77], [3.6, 9.0, 11.93], [2.81, 8.11, 2.51], [6.74, 11.19, 2.91], [5.08, 7.08, 1.51], [4.27, 9.72, 4.42], [6.61, 9.45, 0.74], [4.76, 6.98, 4.25], [11.43, 4.6, 10.06], [7.69, 6.85, 0.99], [6.21, 8.56, 5.98], [6.73, 4.96, 10.91], [2.36, 4.83, 9.63]], "Si": [[0.01, 8.01, 0.47], [8.11, 2.12, 11.56], [11.46, 0.23, 10.28], [1.03, 3.91, 10.26], [3.37, 5.81, 10.67], [3.52, 8.17, 4.09], [3.08, 10.49, 0.58], [0.79, 10.41, 3.65], [9.92, 9.07, 8.7], [6.1, 7.78, 7.55], [11.88, 3.47, 3.47], [10.94, 0.16, 6.14], [3.56, 7.65, 1.01], [2.88, 0.96, 6.34], [11.17, 0.31, 0.61], [2.53, 2.97, 0.83], [10.36, 0.6, 3.96], [3.15, 8.68, 10.3], [6.96, 4.44, 9.24], [7.75, 6.16, 7.83], [6.43, 9.54, 8.97], [0.7, 1.52, 6.82], [3.96, 11.08, 3.44], [8.55, 2.76, 9.38], [0.26, 0.34, 2.62], [1.06, 8.4, 2.52], [4.13, 1.17, 8.32], [11.88, 10.22, 9.16], [0.34, 2.01, 9.06], [6.43, 3.65, 0.03], [9.08, 6.02, 1.6], [1.7, 2.12, 2.83], [3.26, 4.64, 8.14], [5.92, 10.89, 1.4], [10.85, 8.0, 5.56], [4.56, 2.28, 0.01], [0.86, 8.56, 10.37], [5.15, 3.31, 8.15], [5.4, 11.55, 9.46], [11.95, 10.1, 5.82], [6.36, 7.55, 4.61], [2.02, 4.74, 6.23], [10.78, 5.78, 11.12], [5.19, 9.94, 5.86], [0.72, 7.19, 4.45], [4.89, 5.97, 2.86], [10.62, 3.59, 8.84], [0.17, 3.52, 5.75], [8.08, 10.09, 0.03], [6.56, 7.95, 1.59], [9.71, 2.65, 3.29], [8.3, 10.5, 8.01], [7.86, 6.13, 11.44], [4.02, 6.87, 8.04], [9.9, 2.27, 0.97], [1.37, 5.47, 0.74], [3.59, 1.95, 4.32], [10.04, 6.97, 7.53], [1.45, 10.71, 7.5], [10.3, 4.53, 6.63], [2.21, 7.89, 6.91], [8.66, 3.55, 5.2], [7.8, 9.89, 3.39], [6.36, 0.67, 3.7]]}}, "density": {"method": "It's an input.", "g_per_cm3": 2.07}, "pressure": {"method": "The static pressure at that density, in r²SCAN+rVV10 by our DFT code.", "known_error": "It was within 1.5 GPa of VASP's in 19 films. It depends on the quench, and isn't a prediction of a deposited film's stress.", "gpa": 4.5}, "thermal_conductivity": {"method": "Calculated by the harmonic theory of Allen and Feldman, in r²SCAN+rVV10 without spin, by our plane-wave PAW DFT code. That relaxed the cell's atoms again at its volume, to 0.003 eV/Å, and found its force constants by perturbation theory, at 500 eV and the k-point (¼, ¼, ¼). They were interpolated to 4×4×4 wavevectors, with the long-ranged forces of the Born charges. A mode's diffusivity sums its couplings to the others by the heat flux, and we gave that sum's delta function a Gaussian's standard deviation of 1.3 meV, which is four spacings of the lower half of the modes. The modes have Bose–Einstein statistics, and the structure is frozen at every temperature. Anharmonicity, the long free paths of sound waves, any electrons' heat and a film's interfaces are left out.", "known_error": "It failed its check, and can read far too low. For 17 films of silicon nitride, silicon and carbon at room temperature, it gave a median 0.7 of the measured value, and 0.4 to 1.0 for eight in ten. It told them apart no better than one constant does. Hydrogenated silicon came out at a third of the measured value, and a bulk diamond-like carbon at under a tenth. Three carbon films read 0.8 to 1.5 at room temperature, and 0.4 to 0.9 at 100 K.", "at_300_k_w_per_m_k": 0.564, "along_x_y_and_z_at_300_k_w_per_m_k": [0.54, 0.519, 0.634], "by_temperature_w_per_m_k": {"100 K": 0.31, "150 K": 0.41, "200 K": 0.479, "250 K": 0.528, "300 K": 0.564, "400 K": 0.611, "500 K": 0.639, "600 K": 0.656}}, "dielectric_response": {"method": "Perturbation theory in r²SCAN+rVV10 by our DFT code, on a shifted 2×2×2 mesh, with the ions' part from the harmonic modes at Γ. One soft mode can dominate that part in a cell.", "known_error": "These weren't checked against measurements, and defect levels in a quenched cell's gap can inflate them. In 16 cells the electronic constant was a median 7% above that of a method in VASP, and the static one 11%.", "electronic_dielectric_constant": 7.19, "static_dielectric_constant": 9.99, "mean_born_charges_e": {"H": -0.52, "N": -2.68, "Si": 1.34}}, "run_times": ["r²SCAN+rVV10 relaxation, perturbation theory with a field and Allen–Feldman sums in our DFT code (142 atoms): 2,117 s on 16 vCPUs (AMD EPYC)."]}